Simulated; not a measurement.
{"formula": "GaAs", "space_group": "F-43m", "property": "the optical frequencies, with the atoms that move in each", "method": {"name": "lattice dynamics at Γ, starting from the crystal as relaxed in revPBE+D3", "program": "our DFT code", "run_in": "revPBE+D3", "as_run": ["Our DFT code calculated the vibrations at Γ by perturbation theory in revPBE+D3, for the relaxed crystal."], "in_general": "The harmonic frequencies at the zone centre of the primitive cell are calculated in the ground state's own method and magnetic order, for a metal or an insulator. They leave out the longitudinal shift, anharmonicity and the rest of the zone, so they can't show that a crystal is stable. Against 15 or more crystals' measurements, r²SCAN's and HSE06's highest frequency was typically 2 or 3% off, more if soft. Our DFT code gives the force constants, or VASP the forces on displaced atoms, from which our own scripts take them. The scripts impose the crystal's symmetry and the acoustic sum rule, and find the modes."}, "notes": ["Our DFT code calculated the vibrations at Γ by perturbation theory in revPBE+D3, for the relaxed crystal."], "values": {"lowest_optical_vibration_at_Γ_in_cm⁻¹": 269, "highest_vibration_at_Γ_without_the_longitudinal_shift_in_cm⁻¹": 269}, "structure": {"cell": {"a": 5.65}, "sites": [["Ga", "4a", 0, 0, 0], ["As", "4c", 0.25, 0.25, 0.25]], "relaxed_in": "revPBE+D3", "starting_structure": "a measured one from the Crystallography Open Database"}, "notes_on_the_results": {"notes": ["Optical vibrations at Γ in cm⁻¹: 269 (×3). Its kinetic energy is 52% Ga and 48% As. In a polar crystal these are the transverse frequencies.", "Each element's frequency in cm⁻¹, if one of its atoms moved in every primitive cell, all in step, with the other atoms held, as a root mean square over sites and directions: Ga 194 and As 187. That leaves out the forces between an atom and its own copies, the nearest 4.0 Å away, so an atom that moved alone could be far faster. The root mean square of all the frequencies at Γ, with the three acoustic ones as zero, is 190 cm⁻¹."]}, "run_times": {"this_calculation": ["Our DFT code, revPBE+D3 DFPT Γ-point phonons with their ground state (2 atoms, 1,024 k-points): 5 s on 4 vCPUs (Intel Xeon)."]}}